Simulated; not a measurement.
{"title": "The residual resistivity of CaSi (CrB type) with Si on sites of Ca, 6.2 for each 100 of all its sites, which is 12% of its Ca sites", "composition, at.%": {"Ca": 43.8, "Si": 56.2}, "the perfect crystal": "CaSi (CrB type), Cmcm (63)", "series": ["The residual resistivity of CaSi (CrB type) with Si on sites of Ca", "The residual resistivity of CaSi (CrB type) with defects, about 6 for each 100 of all the crystal's sites", "The residual resistivity of silicides with Si on sites of the other element, about 6 for each 100 of all the crystal's sites"], "method": "The Kubo–Greenwood formula, summed by our own script on the levels and velocities of plane-wave PAW DFT in VASP 6.6.1, in r²SCAN, PBEsol and LDA, all on structures that PBEsol relaxed at 400 eV on 2×2×2 k-points. Each method has one self-consistent run on each cell, on 8 other inequivalent k-points, at 400 eV, with a Gaussian smearing of 0.1 eV and the PBE PAW datasets Si and Ca_sv. The runs have no spin, and no moments were tried. A periodic cell conducts perfectly by itself, so each one's conductivity, as a mean over directions, was summed with an added scattering rate η of 0.1 to 0.5 eV (a Lorentzian's half width), and fitted to 1/(ρ + aη) + cη. The result is the cells' mean ρ, and the extrapolation is our own. The atoms are at rest, so it leaves out phonons, as well as grain boundaries, surfaces, spin–orbit coupling and localisation beyond the cell.", "structures found by": "Three supercells of different shapes each had 96 Ca and 96 Si sites. In each, 12 random Ca atoms were replaced by Si. Each cell was shaken and relaxed on the learned potential PET-MAD, and PBEsol then relaxed its atoms and its cell. The disorder is frozen in, and wasn't annealed. We didn't calculate whether the crystal would hold so much, or would hold it in this form, so a real film may instead have other defects, clusters or a second phase.", "our tests": "We compared about 680 of our results with about 3 defects for each 100 sites, in PBEsol, with the dilute limit by another method and program, which they needn't match exactly. In hosts with ample carriers, about 530 defects with no spin gave a median of 0.99 times that limit, with four fifths between 0.78 and 1.22 times, and all between 0.3 and 2.5. Another 70 weak scatterers, whose limit is under 5 µΩ·cm, gave 0.8 to 2.3 times, and 34 that were run with spin 0.2 to 1.9. In semimetals and other hosts with few carriers, 46 gave 0.1 to 3.3 times. That leaves out the cases that we call unresolved and ten whose guests lay in another place, and no larger amount was compared. The functionals share these errors, so their spread is no bound on them.", "lab check": "This method narrowly passed its lab check on crystals. r²SCAN (or PBEsol, for three with moments) was off by a factor of 1.32 on average, where our limit for passing is 1.35, against the measured residual resistivities of 21 crystals with 2 to 26% of vacancies or solutes. It gave 0.6 to 1.3 times the measured value, but 3.5 times for one nitride whose perfect crystal is unstable. It put in the right order all ten pairs that differ only in amount, and whose measured values differ by over 20%. None had interstitials or exchanged atoms, and none was of NiAl, TiN, Ru, Mo, Rh or Ir.", "doubts": ["Some of these results are doubtful; see the notes after them."], "results": {"r²SCAN": {"the residual resistivity, in µΩ·cm": 330, "the same from each cell alone, µΩ·cm": [364, 362, 264], "the same from η of 0.2 to 0.6 eV, µΩ·cm": 349, "the same for the perfect crystal, which should give zero, µΩ·cm": 3.5, "states at the Fermi level, per eV and atom": 0.3, "the perfect crystal's states there": 0.36}, "PBEsol": {"the residual resistivity, in µΩ·cm": 263, "the same from each cell alone, µΩ·cm": [274, 317, 198], "the same from η of 0.2 to 0.6 eV, µΩ·cm": 282, "the same for the perfect crystal, which should give zero, µΩ·cm": 3.3, "states at the Fermi level, per eV and atom": 0.37, "the perfect crystal's states there": 0.46}, "LDA": {"the residual resistivity, in µΩ·cm": 266, "the same from each cell alone, µΩ·cm": [277, 319, 201], "the same from η of 0.2 to 0.6 eV, µΩ·cm": 285, "the same for the perfect crystal, which should give zero, µΩ·cm": 3.4, "states at the Fermi level, per eV and atom": 0.38, "the perfect crystal's states there": 0.47}}, "the methods' range, as % of their mean": 23, "the resistivity over the number of defects for each 100 of all the sites, µΩ·cm": {"r²SCAN": 53, "PBEsol": 42, "LDA": 43}, "each element's rough share of the states at the Fermi level within the atoms' spheres, in r²SCAN, %": {"Ca": 51, "Si": 49}, "the relaxed cells, in PBEsol": {"density, g/cm³": 2.44, "the perfect crystal's density, g/cm³": 2.45, "swelling over the perfect crystal with as many sites, % by volume (unsure by 0.5 points or more)": -1.7, "the largest principal strain of any cell against the perfect crystal, at equal volumes, % (unsure by up to 2 points)": 2.7, "rms move of the atoms from their sites, Å": 0.32, "shortest and typical distance from an atom of the first element to the nearest of the second, Å": {"Ca–Ca": [3.38, 3.53], "Ca–Si": [2.83, 2.99], "Si–Si": [2.32, 2.41]}}, "the first cell": {"vectors, Å": [[-4.519, -10.327, -11.198], [-4.509, -10.797, 11.621], [-15.798, 5.281, -0.113]], "atoms, Å": [["Si", -13.63, -4.43, -8.41], ["Si", -18.26, -16.63, 1.19], ["Si", -15.87, -9.73, -0.85], ["Si", -15.62, -11.16, -2.77], ["Si", -15.79, -13.75, 0.18], ["Si", -15.82, -9.95, 3.0], ["Si", -15.81, -11.35, 0.96], ["Si", -15.79, -9.94, 6.83], ["Si", -15.79, -11.37, 4.92], ["Si", -13.98, -2.17, -3.84], ["Si", -13.4, -4.51, -4.51], ["Si", -13.6, -5.88, -6.49], ["Si", -13.38, -4.58, -0.71], ["Si", -13.45, -6.04, -2.64], ["Si", -13.53, -4.64, 3.1], ["Si", -13.56, -6.1, 1.14], ["Si", -17.35, -11.51, -4.52], ["Si", -13.64, -4.7, 6.77], ["Si", -13.64, -6.21, 4.92], ["Si", -17.86, -14.93, -0.5], ["Si", -13.43, -6.06, 8.72], ["Si", -11.32, 3.5, -0.03], ["Si", -10.66, -0.56, -1.29], ["Si", -11.81, -0.99, -3.39], ["Si", -11.33, 0.54, 2.9], ["Si", -11.37, -1.0, 1.0], ["Si", -11.38, -3.71, 4.37], ["Si", -15.71, -9.56, -4.56], ["Si", -15.73, -11.34, -6.4], ["Si", -13.57, -15.21, 3.25], ["Si", -13.53, -16.64, 1.33], ["Si", -11.3, -9.73, -4.64], ["Si", -11.31, -11.15, -6.57], ["Si", -11.32, -9.83, -0.78], ["Si", -11.28, -11.23, -2.74], ["Si", -11.33, -9.93, 3.04], ["Si", -11.32, -11.35, 1.11], ["Si", -11.3, -9.92, 6.85], ["Si", -11.33, -11.41, 4.93], ["Si", -6.77, 0.86, -0.98], ["Si", -11.25, -11.39, 8.76], ["Si", -9.03, -4.43, -4.57], ["Si", -9.06, -5.91, -6.5], ["Si", -9.17, -2.07, -0.13], ["Si", -9.04, -4.51, -0.6], ["Si", -9.07, -5.87, -2.63], ["Si", -9.26, -4.61, 3.22], ["Si", -9.15, -6.02, 1.23], ["Si", -8.9, -4.72, 6.75], ["Si", -8.88, -6.22, 4.91], ["Si", -13.68, -15.01, -0.49], ["Si", -13.57, -16.44, -2.48], ["Si", -6.06, -4.37, 1.12], ["Si", -11.49, -9.74, -8.53], ["Si", -7.02, -0.86, 0.66], ["Si", -8.97, -14.98, -0.48], ["Si", -9.03, -16.42, -2.49], ["Si", -9.08, -15.19, 3.24], ["Si", -9.09, -16.6, 1.32], ["Si", -4.43, -4.32, -4.43], ["Si", -4.52, -5.8, -6.43], ["Si", -6.81, -9.64, -4.59], ["Si", -6.59, -11.15, -6.48], ["Si", -6.97, -9.66, -0.81], ["Si", -6.82, -11.17, -2.71], ["Si", -6.84, -13.71, 0.5], ["Si", -6.92, -9.86, 2.99], ["Si", -6.92, -11.31, 1.0], ["Si", -6.77, -9.93, 6.79], ["Si", -6.78, -11.39, 4.87], ["Si", -2.26, -3.14, -3.62], ["Si", -6.77, -10.07, 10.65], ["Si", -6.78, -11.51, 8.63], ["Si", -4.33, -4.52, -0.76], ["Si", -4.65, -5.93, -2.65], ["Si", -8.17, -11.65, -8.37], ["Si", -5.27, -9.27, 1.01], ["Si", -4.33, -4.7, 2.86], ["Si", -4.37, -6.25, 0.99], ["Si", -9.07, -14.98, -4.47], ["Si", -4.52, -6.13, 4.83], ["Si", -6.63, -9.61, -8.38], ["Si", -2.05, -0.79, 0.92], ["Si", -20.51, -9.64, -0.56], ["Si", -20.44, -11.06, -2.57], ["Si", -20.27, -9.88, 3.06], ["Si", -20.23, -11.32, 1.15], ["Si", -20.43, -9.79, 6.98], ["Si", -20.37, -11.28, 5.01], ["Si", -18.09, -4.37, -4.56], ["Si", -18.03, -5.81, -6.48], ["Si", -18.1, -4.49, -0.77], ["Si", -18.16, -5.89, -2.7], ["Si", -17.99, -4.65, 2.96], ["Si", -17.98, -6.04, 1.03], ["Si", -18.08, -4.66, 6.74], ["Si", -18.07, -6.12, 4.83], ["Si", -22.65, -15.01, -0.68], ["Si", -18.09, -6.14, 8.63], ["Si", -15.1, -4.08, -2.5], ["Si", -15.58, 0.67, -0.92], ["Si", -15.73, -0.65, -2.94], ["Si", -15.75, 0.67, 2.87], ["Si", -15.72, -0.79, 0.98], ["Si", -20.46, -9.67, -4.54], ["Si", -15.87, -0.79, 4.77], ["Si", -17.99, -4.37, -8.44], ["Si", -17.95, -5.8, -10.46], ["Ca", -17.98, -12.19, 2.98], ["Ca", -9.31, 1.34, 0.75], ["Ca", -15.81, -6.69, -0.9], ["Ca", -15.8, -14.11, -2.86], ["Ca", -15.83, -6.88, 2.97], ["Ca", -15.84, -6.88, 6.85], ["Ca", -11.36, -3.6, -6.46], ["Ca", -13.58, -8.97, -6.52], ["Ca", -13.61, -1.64, -0.95], ["Ca", -13.51, -9.01, -2.68], ["Ca", -13.54, -1.63, 2.99], ["Ca", -13.58, -9.17, 1.1], ["Ca", -13.56, -9.22, 4.94], ["Ca", -18.04, -11.96, -0.92], ["Ca", -13.59, -9.16, 8.85], ["Ca", -11.23, -3.69, -2.59], ["Ca", -15.85, -6.64, -8.3], ["Ca", -11.33, -3.89, 1.21], ["Ca", -15.81, -6.46, -4.47], ["Ca", -13.66, -12.2, 2.97], ["Ca", -9.02, -9.04, -10.19], ["Ca", -11.26, -6.65, -4.62], ["Ca", -6.69, -3.9, 4.64], ["Ca", -11.26, -6.75, -0.73], ["Ca", -11.29, -14.29, -2.5], ["Ca", -11.34, -6.83, 3.11], ["Ca", -11.33, -14.41, 1.33], ["Ca", -11.27, -6.78, 6.72], ["Ca", -11.29, -14.45, 5.15], ["Ca", -15.8, -17.21, -0.55], ["Ca", -6.86, -3.62, -2.48], ["Ca", -13.57, -12.14, 6.97], ["Ca", -9.06, -9.09, -6.65], ["Ca", -9.09, -8.95, -2.71], ["Ca", -9.05, -1.68, 2.83], ["Ca", -9.1, -9.08, 1.15], ["Ca", -13.53, -12.02, -4.66], ["Ca", -9.05, -9.2, 4.92], ["Ca", -13.55, -12.02, -0.84], ["Ca", -9.02, -9.26, 8.77], ["Ca", -11.38, -6.54, -8.52], ["Ca", -9.08, -11.98, -0.83], ["Ca", -4.55, -9.25, 8.74], ["Ca", -8.99, -12.19, 2.95], ["Ca", -8.98, -19.65, 1.33], ["Ca", -9.04, -12.15, 6.83], ["Ca", -4.46, -8.89, -6.41], ["Ca", -6.83, -6.63, -4.55], ["Ca", -6.82, -14.14, -6.45], ["Ca", -6.84, -6.65, -0.66], ["Ca", -6.84, -14.17, -2.54], ["Ca", -6.69, -6.89, 2.85], ["Ca", -6.72, -6.89, 6.79], ["Ca", -6.79, -14.36, 4.99], ["Ca", -11.32, -17.35, -0.58], ["Ca", -4.46, -1.54, -0.92], ["Ca", -4.58, -8.95, -2.55], ["Ca", -9.03, -11.9, -4.67], ["Ca", -4.53, -9.18, 4.83], ["Ca", -11.29, -17.36, 3.23], ["Ca", -2.19, -3.77, 1.08], ["Ca", -20.39, -6.58, -0.8], ["Ca", -20.31, -14.32, -2.47], ["Ca", -20.4, -6.76, 2.74], ["Ca", -20.33, -14.42, 1.21], ["Ca", -20.33, -6.84, 6.67], ["Ca", -15.71, -3.51, -6.36], ["Ca", -18.08, -1.26, -4.62], ["Ca", -18.04, -9.06, -6.34], ["Ca", -17.91, -1.43, -1.05], ["Ca", -18.11, -9.05, -2.76], ["Ca", -18.02, -1.62, 2.82], ["Ca", -18.05, -9.11, 1.13], ["Ca", -18.1, -1.55, 6.67], ["Ca", -18.08, -9.26, 5.01], ["Ca", -22.59, -11.93, -0.65], ["Ca", -13.41, 1.56, -2.81], ["Ca", -15.85, 3.68, -1.2], ["Ca", -20.22, -6.59, -8.48], ["Ca", -15.75, -3.86, 1.05], ["Ca", -20.33, -6.62, -4.63], ["Ca", -15.79, -3.85, 4.93], ["Ca", -22.56, -11.98, 3.05], ["Ca", -13.37, 1.42, 0.92]]}, "notes_on_the_results": {"doubts": ["Above about 300 µΩ·cm, localisation and the functionals' too small gaps matter, so the true value may be far higher.", "The perfect crystal has few or slow carriers, which so few k-points sample poorly, so with few or weak defects the value may be off severalfold.", "In the relaxation up to 14 of a cell's atoms on sites moved by over 0.6 Å, so many of its defects may have changed their form, and the name says only how they began."]}, "run_times": ["relaxations with the learned potential PET-MAD, and not DFT, 4 runs (192 atoms): 21 to 1,556 s each on 4 vCPUs (AMD EPYC, Intel Xeon).", "PBEsol relaxation, in VASP, 10 runs (192 atoms): 641 to 9,298 s each on 32 vCPUs (AMD EPYC, Intel Xeon).", "r²SCAN single point with optical matrix elements, in VASP, 6 runs (192 atoms): 2,635 to 5,111 s each on 32 vCPUs (AMD EPYC, Intel Xeon).", "PBEsol single point with optical matrix elements, in VASP, 6 runs (192 atoms): 1,429 to 2,473 s each on 32 vCPUs (AMD EPYC).", "LDA single point with optical matrix elements, in VASP, 6 runs (192 atoms): 1,703 to 2,604 s each on 32 vCPUs (AMD EPYC, Intel Xeon)."]}